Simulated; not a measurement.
{"material": "amorphous Al₇₈Si₁₇Sr₅ oxide", "nominal_atomic_percent": {"Al": 30.47, "O": 60.94, "Si": 6.64, "Sr": 1.95}, "how_its_cells_were_made": "The learned potential PET-MAD-S 1.6 cooled 6 melts of about 98 atoms (starting temperature 3100 to 3600 K) at 67 to 80 K/ps, with its pressure corrected to DFT's, to 45% of their starting temperature, and then to 300 K in a few ps. VASP, in r²SCAN+rVV10 without spin, then relaxed each glass's atoms and volume at 0 K. Springs kept the hot anions from pairing. So fast a quench leaves more disorder than a real glass has, and the composition may really crystallise or unmix.", "cells": 6, "density": {"method": "The volume that VASP's r²SCAN+rVV10 gave after the learned potential's quench.", "known_error": "It was 4% from the measured density (root mean square) in 45 oxide glasses and dense films.", "g_per_cm3": 3.07}, "thermal_conductivity": {"method": "Calculated by the harmonic theory of Allen and Feldman, in r²SCAN+rVV10 without spin, by our plane-wave PAW DFT code. That relaxed each cell's atoms again at its volume, to 0.003 eV/Å, and found its force constants by perturbation theory, at 500 eV and Γ. They were interpolated to 4×4×4 wavevectors, with the long-ranged forces of the Born charges. A mode's diffusivity sums its couplings to the others by the heat flux, and we gave that sum's delta function a Gaussian's standard deviation of 1.5 to 1.6 meV, which is four spacings of the lower half of the modes. The modes have Bose–Einstein statistics, and the structure is frozen at every temperature. Anharmonicity, the long free paths of sound waves, any electrons' heat and a film's interfaces are left out.", "known_error": "It usually reads low, and it failed its check on films. For about 55 bulk oxide glasses at room temperature, it gave a median 0.8 of the measured value, and 0.65 to 1.1 for eight in ten. About a quarter of those were measured as diffusivities, which we multiplied by our own heat capacities. For 19 oxide and nitride films the median was 0.8 too, but that range was 0.5 to 1.6, and it predicted the changes between one laboratory's films no better than assuming none. In–Zn and In–Ga–Zn oxides read 0.45 to 0.75, and no oxide of Hf or Zr could be checked. Other temperatures are nearly unchecked, and the cold values can be much lower still, as Si₃N₄'s was at 100 K.", "numerical_tests": "In tests on three to fourteen oxide cells each, other k-points, a higher cutoff or HSE06 moved the value at 300 K by under 2%. Twice the atoms moved Al₂O₃'s by 2%, and SiO₂'s by −1 ± 8%. VASP's force constants, with our own sum, agreed within 3% in two cells.", "at_300_k_w_per_m_k": 1.24, "its_standard_error_over_the_cells": 0.02, "by_cell_at_300_k_w_per_m_k": {"1": 1.24, "2": 1.23, "3": 1.15, "4": 1.3, "5": 1.23, "6": 1.27}, "thermal_diffusivity_at_300_k_mm2_per_s": 0.546, "by_temperature_w_per_m_k": {"100 K": 0.497, "150 K": 0.769, "200 K": 0.976, "250 K": 1.13, "300 K": 1.24, "400 K": 1.38, "500 K": 1.47, "600 K": 1.52}}, "minimum_thermal_conductivity": {"method": "Cahill and Pohl's formula, for comparison, with the speeds of sound from Voigt's averages of VASP's r²SCAN+rVV10 elastic constants. For those a learned potential proposed how the ions follow a strain.", "known_error": "For about 75 oxides and nitrides, the value at 300 K was a median 1.0 times the measured one, and 0.7 to 1.6 for eight in ten. Such cells' Young's moduli average about a fifth under the measured ones, so the speeds are probably a tenth low.", "longitudinal_and_transverse_speeds_km_per_s": [7.35, 4.07], "at_300_k_w_per_m_k": 1.3, "at_high_temperature_w_per_m_k": 1.7}, "thermodynamics": {"method": "Our harmonic sums over the same r²SCAN+rVV10 modes of our DFT code, at constant volume.", "known_error": "They weren't checked against measurements. They leave out anharmonicity, expansion, the glass transition and the configurational entropy.", "heat_capacity_j_per_g_k": {"100 K": 0.231, "150 K": 0.391, "200 K": 0.53, "250 K": 0.646, "300 K": 0.739, "400 K": 0.87, "500 K": 0.952, "600 K": 1.0}, "vibrational_entropy_at_300_k_j_per_k_and_mole_of_atoms": 13.9, "zero_point_energy_mev_per_atom": 92.2}, "vibrations": {"method": "Our sums over the same harmonic r²SCAN+rVV10 modes and Allen–Feldman diffusivities of our DFT code, with the cells pooled. A participation ratio is 1 where all atoms share a mode's energy equally.", "known_error": "They weren't checked against measurements. In four cells of various glasses, VASP's wavenumbers agreed within about 5 cm⁻¹ (root mean square). So small a cell describes the lowest band poorly, and overstates a localised mode's participation ratio.", "columns": ["per cent of the modes", "their mean diffusivity in mm²/s", "per cent of the conductivity at 300 K", "their mean participation ratio at Γ", "per cent of the infrared intensity at Γ, by the Born charges of every cell"], "by_wavenumber_per_cm": {"0 to 100": [3.6, 0.948, 9.7, 0.19, 0.5], "100 to 200": [11.7, 0.703, 22.5, 0.44, 1.8], "200 to 300": [13.9, 0.635, 22.4, 0.49, 4.3], "300 to 400": [14.1, 0.565, 18.1, 0.49, 7.9], "400 to 500": [11.8, 0.495, 11.5, 0.47, 10.1], "500 to 600": [10.3, 0.406, 7.0, 0.41, 12.6], "600 to 700": [9.7, 0.32, 4.2, 0.35, 16.2], "700 to 800": [8.6, 0.263, 2.5, 0.29, 15.3], "800 to 900": [6.7, 0.207, 1.2, 0.18, 12.9], "900 to 1000": [5.1, 0.185, 0.6, 0.12, 8.1], "1000 to 1100": [3.2, 0.152, 0.2, 0.07, 6.9], "1100 to 1200": [1.3, 0.109, 0.1, 0.03, 3.3], "1200 to 1300": [0.1, 0.082, 0.0, 0.02, 0.2]}}, "dielectric_response": {"method": "Perturbation theory in r²SCAN+rVV10 by our DFT code, on a shifted 2×2×2 mesh, with the ions' part from the harmonic modes at Γ. One soft mode can dominate that part in a cell, so these are medians over every cell.", "known_error": "These weren't themselves checked against measurements. In 356 oxide cells both constants were a median 2% above those of a method in VASP, whose static constant erred by about 25% against measured oxides. That one was 1.6 to 1.8 times too high for five of nine films with much La or Zr, and only 0.4 to 0.6 of the four highest measured constants, those of Nb₂O₅, SrTa₂O₆, LaLuO₃ and a bismuth borate.", "electronic_dielectric_constant": 2.68, "static_dielectric_constant": 7.55, "mean_born_charges_e": {"Al": 2.73, "O": -1.79, "Si": 3.12, "Sr": 2.49}}, "run_times": ["r²SCAN+rVV10 relaxation, perturbation theory with a field and Allen–Feldman sums in our DFT code, 6 runs (97 to 100 atoms): 244 to 424 s each on 16 vCPUs (AMD EPYC)."]}